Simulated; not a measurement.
{"formula": "MgNiAl5", "space_group": "P4/mmm", "property": "optical response and colour of a metal", "method": {"name": "r²SCAN", "program": "dft", "known_error": "In our tests on 21 metals, its reflectance near 633 nm missed the measured one by 4 percentage points in the median, but by 19 to 28 in copper, TiN and AuAl₂, and in an earlier test by 38 in VN."}, "notes": ["The spectrum is that of independent particles, without local fields or spin–orbit coupling. The free electrons' damping isn't calculated, but taken as 0.1 eV. The transitions between bands are smeared by 0.1 eV, and their lifetimes, which would smooth peaks and dips, are left out.", "A reflectance is a flat surface's at normal incidence, and the colour is that of its mirror reflection in daylight. They and ε are means over polarisations. The film is free-standing and has that mean ε, and the sunlight is AM1.5G. The sphere is far smaller than the wavelength, and a value for a range is a mean over photon energy. The dip is the lowest clear local minimum from 390 to 750 nm, and its place is only rough.", "The lowest plasmon is taken as the first energy at which ε₁ rises through zero with an ε₂ under 2, or under 5 if that zero is sharp. The strongest peak of energy loss can lie far higher. Over 8 eV ε₁ often grazes zero, so the plasmon can be many eV wide, and another zero could have counted. Its energy hasn't been tested against measurement."], "values": {"unscreened_plasma_energy_of_free_electrons_eV": 6.33, "least_unscreened_plasma_energy_over_polarisations_eV": 5.87, "polarisation_of_plasmon_and_onset": "across c", "lowest_plasmon_eV": 15.74, "interband_onset_eV": null, "reflectance_percent": {"450 nm": 68, "550 nm": 74, "633 nm": 72, "650 nm": 71}, "permittivity_at_633_nm": {"ε1": -18, "ε2": 35}, "dip_in_reflectance": {"wavelength_nm": 390, "reflectance_percent": 65}, "interband_ε2": {"0.5 eV": 47, "0.75 eV": 63, "1 eV": 57, "1.25 eV": 58, "1.5 eV": 43, "2 eV": 33, "3 eV": 16, "5 eV": 4.4}, "plasmonic_quality_−ε1/ε2_at_633_nm": 0.51, "colour_CIELAB": {"L*": 88, "a*": -2, "b*": 4, "C*": 5}, "sunlight_absorbed_by_an_opaque_piece_percent": 28, "daylight_through_a_10_nm_film_percent": 13, "width_of_hyperbolic_range_eV": 0.0, "absorption_of_a_small_sphere_in_water_um2_per_um3": {"400 to 700 nm": 9.8, "700 to 1350 nm": 2.9}, "mean_interband_ε2_from_800_to_2500_nm": 55}, "structure": {"cell": {"a": 4.107, "c": 6.683}, "sites": [["Mg", "1a", 0, 0, 0], ["Ni", "1b", 0, 0, 0.5], ["Al", "1c", 0.5, 0.5, 0], ["Al", "4i", 0, 0.5, 0.3004]], "relaxed_in": "r²SCAN", "starting_structure": "a calculated one from the Alexandria database"}, "ground_state": {"method": "r²SCAN", "program": "dft", "energy_above_hull_meV_per_atom": 37, "magnetic_order": "none"}, "notes_on_the_results": {"notes": ["The free electrons' plasma energy is 6.33 eV (6.5 across c and 5.9 along c). The plasmon is given for light polarised across c, where the crystal conducts best. With the transitions between bands, the lowest plasmon lies at 15.74 eV, where that polarisation's ε₁ rises through zero and ε₂, with the free electrons' part, is 0.21.", "Up to 8 eV, the mean ε₂ of the transitions between bands has a local peak of 61 at 0.8 eV. For light polarised across c, the ε₂ of the transitions between bands is already over 1 at 0.3 eV, the lowest energy that is looked at, so no onset is given. A clear window, in which it stays under 1 just above the plasmon, is looked for only where the plasmon lies under 5 eV.", "At 633 nm, by axis, ε is −8.8 + 35i across c and −36 + 34i along c. Depending on the polarisation, it reflects 67% across c and 81% along c, a contrast of 14 points.", "The absorption of a small sphere of it in water has no strong, clear peak between 0.5 and 5 eV, but rises to 59 μm² per μm³ by 5 eV. The sphere's plasmon needs ε₁ near −3.5 and a small ε₂.", "From 0.66 eV to 0.81 eV, ε₁ is negative for one polarisation and positive for another. But to count as hyperbolic it has to be larger in size than ε₂ in both, and no such range is 0.05 eV wide. Within that stretch it comes nearest at 0.72 eV, where ε is −39 + 62i across c and 7.5 + 90i along c."]}, "run_times": {"this_property": ["r²SCAN single point with independent-particle optics (7 atoms, 512 k-points, 65 bands, k·p interpolation between the k-points): 48 s on 4 vCPUs (AMD EPYC)."]}}